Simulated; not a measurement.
{"formula": "KNa3Np2S6", "space_group": "C2/m", "property": "refractive index and optical absorption", "method": {"name": "r²SCAN by independent particles, moved to HSE06's gap, without excitons, local fields, phonons or spin–orbit coupling", "program": "dft", "known_error": "We have no test on magnets, and in our tests on 54 other crystals with direct gaps over 1.2 eV, it missed the refractive index measured below the gap by 3% on average."}, "notes": ["Spin–orbit coupling, which is left out, splits a partly filled f shell, and may change the gap and this spectrum markedly.", "The onsets share the error of HSE06's gap. We have no test on such magnets, and in our tests on four magnetic dioxides of actinides HSE06 missed the measured gap by 0.3 eV on average.", "The remaining notes are on the crystal's structure and ground state.", "A partly filled 5f shell has several states in r²SCAN, and a calculation can end in one that is up to 0.1 eV per atom above the lowest, with another gap and another ranking of the magnetic orders.", "The ground state's moments on neptunium are the spins alone, without the orbital moments that spin–orbit coupling brings. The real moments on neptunium, and their order, may be quite different, or they may vanish.", "r²SCAN puts the filled 5f levels of neptunium too high and the empty ones too low, so the real gap may be much wider than r²SCAN's.", "With spin–orbit coupling a gap in r²SCAN is usually too narrow, so it needn't be nearer the real one than the gap without.", "r²SCAN can choose the wrong magnetic order, or give one to a crystal that really has none."], "caution": "Some of these results are doubtful; see the notes after them.", "structure": {"cell": {"a": 17.531, "b": 4.083, "c": 8.362, "beta": 101.61}, "sites": [["K", "2a", 0, 0, 0], ["Na", "2c", 0, 0, 0.5], ["Na", "4i", 0.3424, 0, 0.1652], ["Np", "4i", 0.3352, 0, 0.6686], ["S", "4i", 0.1743, 0, 0.5645], ["S", "4i", 0.1776, 0, 0.1213], ["S", "4i", 0.4838, 0, 0.7223]], "relaxed_in": "r²SCAN", "starting_structure": "a calculated one from the Alexandria database"}, "values": {"refractive_index_at_long_wavelengths": 2.22, "electronic_permittivity": 4.92, "refractive_index_at_589_nm": 2.39, "refractive_index_at_589_nm_by_polarisation": {"at 17° from c": 2.22, "at 12° from b": 2.41, "at 31° from a": 2.53}, "birefringence_at_long_wavelengths": 0.213, "birefringence_at_589_nm": 0.307, "abbe_number": null, "onset_of_direct_absorption_at_1_per_μm_eV": 2.33, "onset_above_band_gap_eV": 0.11, "onset_of_direct_absorption_at_10_per_μm_eV": 3.42, "direct_absorption_at_589_nm_per_μm": 0, "efficiency_of_an_ideal_solar_cell_0.5_μm_thick_by_direct_absorption_percent": 15.3}, "ground_state": {"method": "r²SCAN", "program": "dft", "energy_above_hull_meV_per_atom": 72, "magnetic_order": "antiferromagnetic"}, "notes_on_the_results": {"notes": ["Every transition is moved up by 1.14 eV, which makes the least direct gap 2.23 eV, as in HSE06. That is also its band gap, to within 0.02 eV.", "The transition across r²SCAN's least direct gap is forbidden or nearly so: its Kane energy 2|p|²/m is under 0.01 eV. The first transition at that point whose mean Kane energy is 1 eV or more lies 2.31 eV higher.", "Some polarisation reaches 1 per μm at 2.27 eV, and at 2.52 eV all of them do, a spread of 0.25 eV. The first polarisation lies at 36° from c and the last at 40° from c, 71° apart.", "Up to 9 eV, the mean ε₂, smoothed by 0.1 eV, has peaks of 3.8 at 4.3 eV and 5.0 at 5.8 eV.", "The mean index rises by 0.2096 from 656 to 486 nm, for an Abbe number of 6.6, which doesn't count, since the crystal absorbs at or near those wavelengths.", "Sunlight (AM1.5G) offers 10.3 mA/cm² above the band gap of 2.22 eV, of which a film 500 nm thick on a mirror, with no reflection at its front, absorbs 8.7. With only the radiative loss of a perfect absorber with that gap, a film's efficiency would be 15.3%. That is as uncertain as the absorption near the edge.", "The shift exceeds the gap that it corrects, so the strength of the absorption near the edge is uncertain. Where that absorption is strong, the index is uncertain too, even at long wavelengths. In a magnet one shift for all transitions is crude, and those within an ion's own shell, which colour many such crystals, are missing. With Np, spin–orbit coupling could lower the edge by anything from almost nothing to about 1.2 eV, and no value from this spectrum is corrected for that. If p, d or f levels of Np form a band edge, spin–orbit coupling mixes them, which can brighten a weak or forbidden transition, though not one that parity forbids, and can shrink the spread between polarisations. r²SCAN misplaces the f levels of Np, so the transitions from or to them are unreliable."]}, "run_times": {"this_property": ["HSE06 single point with band energies, 2 runs (24 atoms, 18 k-points, bands at 9 k-points, spin-polarised): 16 to 23 min each on 32 vCPUs (Intel Xeon).", "PBEsol+U single point, with its SCF unconverged (24 atoms, 6 k-points, spin-polarised): 94 s on 4 vCPUs (Intel Xeon).", "PBEsol+U single point, 2 runs (24 atoms, 6 k-points, spin-polarised): 29 s to 5.3 min each on 4 vCPUs (Intel Xeon).", "PBEsol+U search for the lowest filling of the orbitals (24 atoms, 6 k-points, spin-polarised, light settings): 7.0 min on 4 vCPUs (Intel Xeon).", "r²SCAN single point with independent-particle optics (24 atoms, 75 k-points, 155 empty bands, k·p interpolation between the k-points, spin-polarised): 37 min on 32 vCPUs (Intel Xeon).", "r²SCAN single point with independent-particle optics (24 atoms, 75 k-points, 1 k-point for the optics, 84 empty bands, spin-polarised): 11 min on 16 vCPUs (Intel Xeon).", "Together these used 45 vCPU-hours."]}}